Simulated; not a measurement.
{"formula": "CaTiO3", "space_group": "Pnma", "property": "core-level shift in X-ray photoemission", "of": {"line": "Ca 2p", "reference": "calcium, in space group 225"}, "method": {"name": "r²SCAN without spin–orbit coupling, with a core electron taken out of one atom in a supercell of 80 atoms, and the valence electrons relaxed (ΔSCF). Our own script subtracts the reference crystal's result", "program": "VASP 6.6.1, with our DFT code and pydefect 0.10.1 for a charged supercell's images", "known_error": "In our tests on 16 lines of oxides with a gap, 11 shifts were 0.4 to 1.5 eV above the measured ones, by 1.1 on average, and the others, which were Ti's and those of the narrow-gap Bi₂O₂Se, were up to 0.8 below them."}, "notes": ["The hole leaves the supercell charged. The screening part includes a correction of +0.38 eV for its periodic images, with the electrons' permittivity of 5.6 to 5.7 that our DFT code gives in r²SCAN.", "Counted from the valence band's top, as the known error's measurements of such crystals are too, a shift tells as much of that top as of the atom's charge. Counted from the Fermi level, as most spectra are, the line would lie higher by up to that top's real distance from the conduction band. The top is r²SCAN's, whose error differs between kinds of state, so a small shift between two crystals with unlike tops may be the functional's.", "A positive shift is a higher binding energy than the reference's. The initial-state part is from the level's depth in the ground state, and the screening part is positive where the hole is screened less well than in the reference. Satellites, vibrations and surfaces are left out.", "The level's depth is from the crystal's own cell, and the screening part from two runs of the supercell with the same settings, with the hole and without. There the hole's atom is a species of its own, and the others may have softer PAW files.", "The reference was calculated at its measured structure.", "The remaining notes are on the crystal's structure and ground state.", "The gap in r²SCAN is typically 20 to 30% too narrow, by our tests."], "values": {"binding_energy_from_the_valence_band_top_eV": 343.72, "binding_energy_shift_eV": -2.48, "initial_state_part_eV": -4.8, "screening_part_eV": 2.32, "counted_from": "the valence band's top", "reference_counted_from": "the Fermi level"}, "structure": {"cell": {"a": 5.451, "b": 7.624, "c": 5.362}, "sites": [["Ca", "4c", 0.0419, 0.25, 0.4912], ["Ti", "4a", 0, 0, 0], ["O", "4c", 0.481, 0.25, 0.5768], ["O", "8d", 0.21, 0.5403, 0.7094]], "relaxed_in": "r²SCAN", "starting_structure": "a measured one from the Crystallography Open Database"}, "ground_state": {"method": "r²SCAN", "program": "our DFT code", "energy_above_hull_meV_per_atom": 0, "magnetic_order": "none"}, "run_times": {"this_property": ["Our DFT code, r²SCAN DFPT permittivity and Born charges with their ground state (20 atoms, 90 k-points, 360-point k-mesh for the field's response in a reduced basis): 94 s on 16 vCPUs (AMD EPYC).", "pydefect, image-charge correction: 2 s on 4 vCPUs (AMD EPYC).", "Its runs, timed or not, include those on its reference."]}}